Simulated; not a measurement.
{"formula": "NaBH4", "space_group": "P4_2/nmc", "property": "point defect", "of": {"defect": "interstitial H"}, "method": {"name": "r²SCAN supercell at one k-point, searched from several starting structures in PBEsol, corrected for its size, and set against HSE06's band edges", "program": "VASP 6.6.1, with our DFT code for the band edges and the permittivity, and pydefect 0.10.1 for the correction", "known_error": "Hydrogen's levels were 0.07 eV from measured ones on average in eight semiconductors, though in wide gaps it came out deep where a shallow state is also seen; formation energies were 0.5 eV off for Schottky and Frenkel pairs, nearly all in halides, and a like calculation of neutral oxygen vacancies was 0.8 eV off."}, "notes": ["Charges from +1 to −1 were calculated, in a supercell of 96 atoms whose images lie 10.4 Å apart. There, at one mean-value k-point, away from Γ, VASP relaxed eleven defect structures with PBEsol, and then, with r²SCAN, the best at each charge that the defect held. A relaxation stops, often at its first step in the second functional, once it is predicted to gain under 4 meV more in the first or 8 meV in the second, and that gain is counted. One that runs out of steps may have up to 50 meV left. The size correction (after Kumagai and Oba) uses a static permittivity of 4.9 to 7.6 by axis.", "Only its likeliest places were calculated, so a lower one may have been missed. Only the nearest neighbours are listed, so longer bonds may be left out. HSE06 often makes so wide a gap too narrow, by a few tenths of an eV or, in the widest, by over 2 eV, so levels may lie further from one edge or both than is given, and one just inside the true gap may be missed. The edges' error also passes into the formation energies of charged states, and of those with a shallow or localised carrier.", "The remaining notes are on the crystal's structure and ground state.", "The gap in r²SCAN is typically 20 to 30% too narrow, by our tests."], "values": {"host_band_gap_eV": 7.62, "stable_charges": [1, -1], "transition_levels": [{"charges": "+1/-1", "above_valence_band_eV": 4.19, "below_conduction_band_eV": 3.42}], "formation_energy_with_fermi_level_at_valence_band_top_eV": {"+1": -1.38, "0": 2.99, "-1": 7.0}, "formation_energy_with_fermi_level_in_mid_gap_eV": 2.43, "growth_for_these_energies": {"chemical_potentials_from_elements_at_0_K_eV": {"H": -0.48}, "in_equilibrium_with": ["solid NaH from the Materials Project", "solid Na₂B₁₂H₁₂ from the Materials Project"]}, "capture_of_a_carrier": {"charge_before": -1, "captures": "hole", "zero_phonon_line_eV": 4.02, "relaxation_energy_eV": 1.94, "mean_phonon_energy_meV": null, "huang_rhys_factor": null, "classical_barrier_to_nonradiative_capture_eV": null, "emission_peak_if_radiative_eV": 2.08, "emission_width_at_300_K_eV": 0.87}}, "structure": {"origin_choice": 2, "cell": {"a": 4.294, "c": 5.802}, "sites": [["Na", "2a", 0.75, 0.25, 0.75], ["B", "2b", 0.75, 0.25, 0.25], ["H", "8g", 0.25, 0.5175, 0.6295]], "relaxed_in": "r²SCAN", "starting_structure": "a calculated one from the Materials Project"}, "ground_state": {"method": "r²SCAN", "program": "our DFT code", "energy_above_hull_meV_per_atom": 0, "magnetic_order": "none"}, "notes_on_the_results": {"notes": ["Aligned by the mean electrostatic potential, HSE06's valence-band top lies 0.55 eV below r²SCAN's, and its conduction-band bottom 0.25 eV above r²SCAN's, whose gap is 6.82 eV with the supercell's settings. Unless it is said below, a deep level stays put while those edges move, so its depth changes by that edge's shift.", "The level (+1/−1) takes more than one electron at once (negative U), and there the charge 0 lies 0.18 eV higher.", "At a charge of −1, it has 1 B at 1.22 Å, and one H atom has moved 1.1 Å away from it. At a charge of +1, it has 1 H at 0.88 Å.", "By these energies the crystal can't form from H₂ at 1000 K and 1 bar (−0.71 eV for H), so the growth that needs the least of that gas is taken, whether or not it is the best. From H₂ gas at 1000 K and 1 bar, whatever else that would form, H⁺ costs −1.15 eV with the Fermi level at the valence-band top.", "At a charge of −1 the defect can capture a hole from the valence-band top, which frees 4.02 eV. The atoms then rearrange, by 7.0 amu^½ Å in mass-weighted distance, and give 1.94 eV to phonons, so the emission peaks at 2.08 eV. Of that relaxation, 0.37 eV is the correction for the cell's size, mostly for the ions' polarisation beyond it. The motion and its forces are only those within the cell. An atom moves by 1.5 Å or more, so that distance is too long if a like site lies nearer. By the forces that set off that motion, the phonons' mean energy is 55 meV, and so the Huang–Rhys factor is 35. That makes the band 0.77 eV wide at half its height in the cold, and 0.87 eV at 300 K. The two states' parabolas cross 0.56 eV up, which is the classical barrier to capture without light. Any error in HSE06's gap passes into these energies. This capture is at the level (0/−1), 4.02 eV above the valence-band top and 3.60 eV below the conduction-band bottom. That isn't among the levels above, since the state at a charge of 0 misses being stable by 0.18 eV where it comes nearest. In that state, with one unpaired electron and 61% of the atoms' spin on one H, it has 2 H at 1.60 to 1.75 Å. One pair of parabolas doesn't describe so long a move, so the phonons' energy, the Huang–Rhys factor and the barrier can't be trusted. The hole is taken from its band's edge, though by this method it first traps itself in this crystal, by 1.46 eV, which would lower the zero-phonon line by as much. In our tests in GaN, this method's emission peaks were 0.15 to 0.9 eV too low.", "With the Fermi level less than 1.38 eV above the valence-band top, or less than 0.61 eV below the conduction-band bottom, its energy is below zero, so it would form until it had pushed the Fermi level back."]}, "run_times": {"this_property": ["Our DFT code, r²SCAN single point, 2 runs (12 atoms): 5 s (96 k-points) and 5 s (360 k-points) on 4 vCPUs (Intel Xeon).", "Our DFT code, HSE06 single point with band energies (12 atoms, 54 k-points, bands at 4 k-points): 10 s on 16 vCPUs (AMD EPYC).", "Our DFT code, r²SCAN single point with band energies (12 atoms, 245 k-points, bands at 4 k-points): 4 s on 4 vCPUs (AMD EPYC).", "Our DFT code, r²SCAN DFPT Γ-point phonons, permittivity and Born charges with their ground state (12 atoms, 96 k-points, further k-points of its own for the field's response): 17 s on 4 vCPUs (Intel Xeon Platinum 8488C).", "pydefect, finite-size charge corrections, 12 runs: 2 to 3 s each on 4 vCPUs, summing to 30 s.", "Its runs, timed or not, include those on the perfect crystal, and any on an element, but not those behind its hull of competing phases."]}}